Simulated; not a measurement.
{"what": "The passage of one Y atom through monolayer 1H-MoS₂ with three empty S columns about one ring.", "series": ["Metals through monolayer 1H-MoS₂ with three empty S columns about one ring (the metal changes)", "Y through openings in monolayer 1H-MoS₂ (the opening changes)"], "method": "Plane-wave PAW DFT in our DFT code, with a smooth cutoff about 450 eV, Gaussian smearing of 0.01 eV, a dipole correction and a search for lower electronic states at each minimum and top. Structures, and every value that names no other method, are from r²SCAN+rVV10 on Γ alone, at its own lattice constant. The values of HSE06+rVV10, rev-vdW-DF2, RPBE are single points at those structures, and not their own minima or saddles. HSE06's rVV10 has our DFT code's own fitted damping. RPBE has no dispersion. Each value under energies includes the change that r²SCAN+rVV10 gave on a Γ-centred 3×3 k-mesh. The periodic cell is neutral, with one guest, and the sheet free-standing, with no substrate, metal film or field. Energies are static, with no zero-point or thermal terms, and with collinear spin and no spin–orbit coupling.", "search": "The learned potential PET-MAD-S 1.6 proposed the structures: it dropped the atom on up to ten spots of each face (or of one, where they're alike) and put it at 16 random places in the sheet, all within 2.4 Å of the defect's middle, and relaxed 6 ways through, of which 2 had their minima relaxed in DFT. The minima and tops given here were then relaxed in r²SCAN+rVV10, with every atom free and the cell fixed, the tops by a climbing elastic band. The atom was also dropped into the widest channel in r²SCAN+rVV10 itself. The path is the lowest over all those hops, which may be joined through copies by symmetry. Hops that looked far lower than the highest weren't climbed. No path was tried on which the atom stays behind in place of one of the sheet's, so a lower route may exist.", "lab_check": "The barriers are unchecked, as we found no measured one for a metal's passage through a known opening. Against related measurements, mostly on supported sheets or bulk crystals, r²SCAN+rVV10 missed two of our marks. Taking a top under the free atom's energy plus 0.3 eV as passable, it gave 4 of 5 reported outcomes (3 of them inferred with DFT's help), but not the only one that was blocked, Au at bilayer silica. For K on graphene it gave a binding 46% (0.46 eV) stronger, and a height just over 7% lower, than those on graphite, against marks of 25% and 7%. It met our marks on 6 bond lengths in graphene's holes (1.2% off on average; 4 are EXAFS fits of N-doped carbon powders) and on adatoms' sites and magnetism (5 of 6 right, but not Co's site).", "known_errors": "The search can miss a lower path or minimum. A second one, with other random starts and twice the effort, moved 5 of 58 random cases' barriers by over 0.1 eV: one down by 0.4 eV (53%), and four up by 8 to 14%. Another learned potential led DFT to a barrier over 0.1 eV lower in 2 of 27 (by 4 to 5%), and to such a deeper minimum in 1 of 28 (by 7% of its binding). Cells about twice as large moved 10 barriers by 0.05 eV on average (1.5% of their mean, but 45% of the smallest), and their binding energies by up to 7%, though the cases that depend most on the k-mesh weren't among them. In 4 cases VASP, on the same structures, differed by up to 0.02 eV in the barrier (at most 8%) and up to 0.13 eV in the binding energy (29% of that one).", "definitions": "A minimum counts if the guest has pulled none of the sheet's atoms from its place and lies within 3.2 Å of the defect's axis, or else only where no other was found. A landing is the lowest such one that an atom dropped from that side relaxed into, which can lie within the sheet, or at which the proposed paths stopped at over 2.1 Å from the middle on that side, if the way from there has the same top. A barrier is the path's top over that landing, so it leaves out the energy to get away again afterwards. The binding energy is the free atom's and the empty sheet's, less that of the deepest minimum that counts, which needn't lie on the path. A height is over the sheet's middle plane, as that lies about the atom. The solid metal is hcp Y.", "empty_sheet": {"cell": "Mo27S48", "unstrained_lattice_constant_A": 3.172, "faces_are_alike": true, "widest_straight_channel_radius_to_the_nuclei_A": 1.84, "cell_moment_muB": {"r²SCAN+rVV10": 2.0, "HSE06+rVV10": 2.0, "rev-vdW-DF2": 0.0, "RPBE": 2.0}, "highest_filled_and_lowest_empty_level_from_the_upper_vacuum_eV": {"r²SCAN+rVV10": [-5.76, -5.4], "HSE06+rVV10": [-6.04, -5.14]}, "about": "This is the lowest form that was found from starts near the plain cut. One whose atoms have hopped to other sites could be lower.", "largest_move_as_the_opening_relaxed_A": 0.34}, "free_atom_moment_muB": {"r²SCAN+rVV10": 1.0, "HSE06+rVV10": 1.0, "rev-vdW-DF2": 1.0, "RPBE": 1.0}, "outcome": "In r²SCAN+rVV10 the opening holds the atom 4.0 eV more tightly than the perfect sheet does, so getting away costs more than passing.", "energies": {"barrier_from_above_eV": {"r²SCAN+rVV10": 3.23, "HSE06+rVV10": 2.92, "rev-vdW-DF2": 3.11, "RPBE": 3.44}, "binding_energy_eV": {"r²SCAN+rVV10": 6.67, "HSE06+rVV10": 6.79, "rev-vdW-DF2": 6.51, "RPBE": 5.69}, "top_over_the_free_atom_eV": {"r²SCAN+rVV10": -3.44, "HSE06+rVV10": -3.86, "rev-vdW-DF2": -3.41, "RPBE": -2.25}, "deepest_minimum_over_the_solid_metal_eV": {"r²SCAN+rVV10": -2.34}, "top_over_the_solid_metal_eV": {"r²SCAN+rVV10": 0.9}, "deepest_minimum_over_an_adatom_on_the_perfect_sheet_eV": {"r²SCAN+rVV10": -4.03, "HSE06+rVV10": -4.2, "rev-vdW-DF2": -3.98, "RPBE": -3.9}, "top_over_an_adatom_on_the_perfect_sheet_eV": {"r²SCAN+rVV10": -0.8, "HSE06+rVV10": -1.28, "rev-vdW-DF2": -0.87, "RPBE": -0.46}}, "agreement": {"barrier_from_above": "The 4 functionals span 0.52 eV (16% of r²SCAN+rVV10's value), and agree on the sign.", "binding_energy": "The 4 functionals span 1.10 eV (16% of r²SCAN+rVV10's value), and agree on the sign.", "top_over_the_free_atom": "The 4 functionals span 1.61 eV (47% of r²SCAN+rVV10's value), and agree on the sign."}, "rates": {"about": "log₁₀ of the passages a second of an atom at the upper landing, by Arrhenius's law with an assumed, and not calculated, attempt frequency of 10¹³ per second. It leaves out getting away on the far side, and the atom's leaving by easier ways.", "at_100_C": {"r²SCAN+rVV10": -30.6, "HSE06+rVV10": -26.4, "rev-vdW-DF2": -29.0, "RPBE": -33.5, "spread_in_decades": 7.0}, "at_400_C": {"r²SCAN+rVV10": -11.2, "HSE06+rVV10": -8.9, "rev-vdW-DF2": -10.3, "RPBE": -12.8, "spread_in_decades": 3.9}}, "landing_from_above": {"height_A": 2.11, "nearest_neighbours_A": {"Mo": [2.82, 3.13, 3.13], "S": [2.87, 2.87, 2.87, 2.87]}, "guest_hirshfeld_moment_muB": 0.02, "guest_bader_charge_e": 1.65, "sheet_bonds_opened": ["Mo–Mo from 2.84 to 3.73 Å"], "largest_move_of_a_sheet_atom_A": 0.62, "cell_moment_muB": {"r²SCAN+rVV10": 1.0, "HSE06+rVV10": 1.0, "rev-vdW-DF2": 1.0, "RPBE": 1.0}, "highest_filled_and_lowest_empty_level_from_the_upper_vacuum_eV": {"r²SCAN+rVV10": [-5.27, -4.81], "HSE06+rVV10": [-5.59, -4.63]}}, "top_of_the_path": {"height_A": -0.15, "nearest_neighbours_A": {"Mo": [2.29, 2.63, 2.7, 3.32, 3.57], "S": [2.98, 3.09]}, "guest_hirshfeld_moment_muB": 0.05, "guest_bader_charge_e": 1.27, "sheet_bonds_opened": ["Mo–Mo from 2.81 to 3.64 Å", "Mo–Mo from 2.84 to 4.49 Å"], "largest_move_of_a_sheet_atom_A": 1.08, "cell_moment_muB": {"r²SCAN+rVV10": 1.0, "HSE06+rVV10": 1.0, "rev-vdW-DF2": 1.0, "RPBE": 1.0}, "highest_filled_and_lowest_empty_level_from_the_upper_vacuum_eV": {"r²SCAN+rVV10": [-5.85, -5.38], "HSE06+rVV10": [-6.25, -5.33]}, "energy_of_bending_the_sheet_alone_eV": 2.43}, "path": {"about": "From above to below, in r²SCAN+rVV10, without the finer mesh. Energies count from the landing from above, and the images' include the smearing's entropy.", "steps": [{"minimum_eV": 0.0, "height_A": 2.11, "nearest_neighbours_A": {"Mo": [2.82, 3.13, 3.13], "S": [2.87, 2.87, 2.87, 2.87]}}, {"hop": "climbed", "top_eV": 3.17, "images_height_A": [2.11, 1.84, 1.29, 0.5, -0.15, -1.03, -1.74, -2.11], "images_eV": [0.0, 0.39, 1.46, 2.86, 3.17, 2.34, 0.64, 0.0], "images_cell_moment_muB": [1.0, 1.0, 1.0, 1.0, 1.0, 1.0, 1.0, 1.0]}, {"minimum_eV": 0.0, "height_A": -2.11, "nearest_neighbours_A": {"Mo": [2.82, 3.13, 3.13], "S": [2.87, 2.87, 2.87, 2.87]}}], "crosses_this_far_from_the_axis_A": 1.9, "higher_paths_tops_eV": [3.39]}, "structures": {"about": "Cartesian positions in Å, from r²SCAN+rVV10, of the guest and of 24 of the sheet's atoms about its way.", "cell": [[14.276, 8.242, 0.0], [-14.276, 8.242, 0.0], [0.0, 0.0, 17.0]], "empty": ["Mo 3.05 1.74 0.00", "S -3.13 3.54 1.55", "S -3.13 3.54 -1.55", "Mo 0.00 1.65 0.00", "Mo -1.56 4.42 0.00", "S 0.00 3.32 1.59", "S 0.00 3.32 -1.59", "Mo 1.56 4.42 0.00", "S 3.13 3.54 1.55", "S 3.13 3.54 -1.55", "Mo -3.07 -3.56 0.00", "S -1.51 -4.49 1.54", "S -1.51 -4.49 -1.54", "Mo 0.00 -3.51 0.00", "Mo -1.57 -0.68 0.00", "Mo 1.57 -0.68 0.00", "S 2.95 -1.66 1.58", "S 2.95 -1.66 -1.58", "Mo -4.66 -0.88 0.00", "S -2.95 -1.66 1.58", "S -2.95 -1.66 -1.58", "S -4.67 0.93 1.55", "S -4.67 0.93 -1.55", "Mo -3.05 1.74 0.00"], "landing_from_above": ["Y -1.87 1.08 2.04", "Mo 3.05 1.79 0.02", "S -3.16 3.58 1.48", "S -3.17 3.75 -1.69", "Mo 0.40 1.54 -0.08", "Mo -1.56 4.41 -0.05", "S 0.02 3.19 1.59", "S 0.07 3.34 -1.58", "Mo 1.55 4.46 0.03", "S 3.15 3.58 1.58", "S 3.15 3.59 -1.52", "Mo -3.08 -3.57 0.03", "S -1.53 -4.51 1.58", "S -1.53 -4.52 -1.52", "Mo -0.02 -3.54 0.02", "Mo -1.13 -1.11 -0.08", "Mo 1.41 -0.82 0.02", "S 2.91 -1.68 1.62", "S 2.88 -1.66 -1.59", "Mo -4.59 -0.86 -0.05", "S -2.75 -1.61 1.59", "S -2.86 -1.73 -1.58", "S -4.68 0.95 1.48", "S -4.83 0.87 -1.69", "Mo -3.31 1.91 -0.24"], "top_of_the_path": ["Y -1.59 1.10 -0.22", "Mo 3.25 1.90 0.00", "S -3.24 3.78 1.59", "S -3.31 3.82 -1.67", "Mo 1.00 1.48 -0.36", "Mo -1.65 4.42 -0.07", "S 0.03 3.06 1.33", "S 0.02 3.30 -1.68", "Mo 1.58 4.45 -0.06", "S 3.16 3.67 1.57", "S 3.22 3.67 -1.60", "Mo -3.10 -3.62 0.01", "S -1.60 -4.60 1.61", "S -1.57 -4.59 -1.57", "Mo -0.08 -3.69 0.03", "Mo -1.01 -1.52 -0.01", "Mo 1.54 -0.95 0.18", "S 3.09 -1.76 1.70", "S 2.96 -1.69 -1.50", "Mo -4.62 -0.78 -0.01", "S -2.80 -1.68 1.55", "S -2.81 -1.69 -1.58", "S -4.87 0.95 1.60", "S -4.93 0.94 -1.65", "Mo -3.64 2.12 -0.05"]}, "run_times": ["relaxation with r²SCAN+rVV10 in our DFT code (3 atoms): 6 s on 8 vCPUs (AMD EPYC).", "starting structures, relaxed by the learned potential PET-MAD-S 1.6 (75 atoms): 55 s on 4 vCPUs (AMD EPYC).", "r²SCAN+rVV10 relaxations in our DFT code, with searches for lower electronic states, 25 runs (75 to 76 atoms): 356 to 1,307 s each on 16 vCPUs (AMD EPYC, Intel Xeon).", "a search for resting places and paths, by the learned potential PET-MAD-S 1.6 (76 atoms): 979 s on 8 vCPUs (Intel Xeon).", "r²SCAN+rVV10 climbing elastic band in our DFT code, with a search for lower electronic states at its top, 2 runs (76 atoms): 1,055 to 3,380 s each on 16 vCPUs (AMD EPYC, Intel Xeon).", "single points in our DFT code, with searches for lower electronic states, by r²SCAN+rVV10, rev-vdW-DF2, RPBE, 4 runs (1 to 76 atoms): 77 to 1,194 s each on 16 vCPUs (AMD EPYC, Intel Xeon).", "HSE06+rVV10 single point in our DFT code, started from r²SCAN+rVV10's, with searches for lower electronic states, 2 runs (76 atoms): 58 to 59 s each on one H100.", "single points in our DFT code, with searches for lower electronic states, by r²SCAN+rVV10 (75 atoms): 533 s on 16 vCPUs (AMD EPYC).", "HSE06+rVV10 single point in our DFT code, started from r²SCAN+rVV10's, with searches for lower electronic states, 2 runs (1 to 75 atoms): 18 to 61 s each on one H200.", "r²SCAN+rVV10 relaxation of the solid metal in our DFT code (2 atoms): 39 s on 8 vCPUs (AMD EPYC)."]}